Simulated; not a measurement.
{"formula": "V2O3F3", "space_group": "P1", "property": "effective masses", "method": {"name": "r²SCAN+U without spin–orbit coupling or phonons, as the bare bands' conductivity masses, averaged over each edge's carriers at 300 K", "program": "The DFT code and BoltzTraP2 26.3.1"}, "notes": ["A carrier's mass is the harmonic mean over directions.", "The distance to the next band is the least at one k-point, among the states within 0.1 eV of the edge.", "A density-of-states mass is that of one band with both spins which would hold as many carriers.", "The moments are held in their order, which a real crystal may have lost at 300 K. Another order, even of nearly the same energy, can halve or double a heavy mass.", "Values are capped at 50 mₑ. A heavier mass is only rough, and the interpolation's noise can make it far too light.", "These masses can depend strongly on the U, and with the same U two codes differed by a quarter in one of our tests. Real carriers in such a crystal may hop as small polarons, which are left out.", "Coordinates of k are in the reciprocal axes of the conventional cell.", "The remaining notes are on the crystal's structure and ground state.", "r²SCAN+U can choose the wrong magnetic order, or give one to a crystal that really has none.", "A U can give moments to a compound with one d electron that really has none, as it does the metal SrVO₃, and VO₂, whose ions really pair."], "caution": "Some of these results are doubtful; see the notes after them.", "values": {"electron_mass_mₑ": 5.2, "electron_masses_by_direction_mₑ": {"at 8° from b": 3.5, "at 8° from a": 3.9, "normal to the ab plane": 29}, "electron_density_of_states_mass_mₑ": 7.8, "effective_density_of_conduction_states_at_300_K_per_cm3": 5.4e+20, "conduction_bottom_at": "near k = (0.29, −0.29, 0.06)", "distance_to_the_next_conduction_band_of_its_spin_eV": 0.05, "distance_to_the_conduction_bottom_of_the_other_spin_eV": 0.14, "hole_mass_mₑ": 14, "hole_masses_by_direction_mₑ": {"at 5° from c": 5.3, "at 7° from the normal to the ac plane": "over 50", "at 5° from a": "over 50"}, "hole_density_of_states_mass_mₑ": 12, "effective_density_of_valence_states_at_300_K_per_cm3": 9.9e+20, "valence_top_at": "zone-boundary point k = (0, 0, 0.5)", "distance_to_the_next_valence_band_of_its_spin_eV": 0.01, "distance_to_the_valence_top_of_the_other_spin_eV": 1.53}, "structure": {"cell": {"a": 5.178, "b": 5.31, "c": 7.3, "alpha": 87.92, "beta": 89.1, "gamma": 89.82}, "sites": [["V", "1a", 0, 0, 0], ["V", "1a", 0.0071, 0.0899, 0.4665], ["V", "1a", 0.4883, 0.5782, 0.5012], ["V", "1a", 0.4985, 0.5092, 0.9669], ["O", "1a", 0.0997, 0.0467, 0.2516], ["O", "1a", 0.2452, 0.3349, 0.9541], ["O", "1a", 0.243, 0.7565, 0.5377], ["O", "1a", 0.6058, 0.5398, 0.752], ["O", "1a", 0.8197, 0.3333, 0.4528], ["O", "1a", 0.8239, 0.7543, 0.0344], ["F", "1a", 0.3131, 0.2522, 0.5373], ["F", "1a", 0.3277, 0.8295, 0.9536], ["F", "1a", 0.452, 0.5481, 0.2405], ["F", "1a", 0.7308, 0.2537, 0.0426], ["F", "1a", 0.7424, 0.8438, 0.4567], ["F", "1a", 0.9482, 0.049, 0.7407]], "relaxed_in": "r²SCAN+U (U = 1 eV on V)", "starting_structure": "a calculated one from the Materials Project"}, "ground_state": {"method": "r²SCAN+U", "program": "dft", "energy_above_hull_meV_per_atom": 35, "magnetic_order": "ferromagnetic", "kind_of_order_is_decided_in_this_method": false}, "notes_on_the_results": {"notes": ["Holes, whose edge lies at the zone-boundary point k = (0, 0, 0.5): 5.30 mₑ at 5° from c, 58 at 7° from the normal to the ac plane and 110 at 5° from a, with a harmonic mean of 13.9. Their density-of-states mass, that of one band with both spins which would hold as many carriers as all their valleys do, is 11.6 mₑ. At the edge's own wavevector, the next band of its spin lies 0.10 eV lower. Among the states within 0.1 eV of the edge, that vertical distance falls to about 0.01 eV. The other spin's edge lies about 1.53 eV lower.", "The gap of these bands, 1.44 eV, is well under HSE06's, 2.96, but HSE06 can overstate the gaps of such compounds, so either may be the nearer.", "The remaining notes are on the crystal's structure and ground state.", "Another structure of this formula, one from the Materials Project in space group P1 too but with its atoms arranged differently, lies 23 meV per atom below the crystal.", "The magnetic order is undecided, since the lowest states are too close to rank with confidence.", "The gap depends on the order: in r²SCAN+U and on the same k-points, another state, with opposed spins and no net moment, has a gap that is 0.08 eV wider."], "on_the_method": {"known_error": "We have no test on magnets or on bands as narrow as its electrons' and holes', whose masses depend strongly on the functional and the U, and whose real carriers often hop as small polarons."}}, "run_times": {"this_property": ["r²SCAN+U single point with band energies, 6 runs (16 atoms, 192 k-points, spin-polarised): from 39 s (bands at 267 k-points) to 2.7 min (bands at 320 k-points) on 16 vCPUs (Intel Xeon), summing to 9.6 min.", "BoltzTraP2, band interpolation and Boltzmann transport (16 atoms, 10 bands, 671 irreducible k-points): 11 s on 4 vCPUs (Intel Xeon).", "Together these used 2.6 vCPU-hours."]}}